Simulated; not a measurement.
{"subject": "Diffusion of one In adatom on bare Ge(100), with buckled dimers (p(2×2))", "series": ["Adatoms on bare Ge(100), with buckled dimers (p(2×2)), in which the adatom changes", "In adatoms on bare faces of compounds and semiconductors, in which the substrate changes"], "substrate": "The cell has Ge₅₆H₁₆ and one adatom, in 11.31 × 11.31 Å at 90°, and is 25.2 Å high. The slab was cut from the bulk crystal, with 7 atomic layers and an H-capped back. The lowest 2 layers and their H are held. Its lattice constants are r²SCAN+rVV10's. The p(2×2) buckling stands in for the real face's closely related c(4×2). The clean slab was relaxed in each semilocal method, also from one random shake, after which it distorted by up to 0.13 Å in PBEsol (which lowers the cell by 0.02 eV). Each method keeps its own lowest structure, and the others' began from r²SCAN+rVV10's.", "method": {"r²SCAN+rVV10": "Plane-wave PAW in the DFT code, with a cutoff of 510 eV (the middle of a smooth one), 2 × 2 k-points shifted off Γ, Gaussian smearing of 0.01 eV extrapolated to zero, and a dipole correction. Spin is collinear, with a free moment. Each site and saddle is converged to 0.03 eV/Å on DFT's own forces, and each saddle's DFT curvature along its path is negative or nearly zero, unless a doubt says otherwise. Forces had an SCF tolerance of 1e-6 eV an atom, which is looser than the default. Each energy had the default, and the program's search for lower electronic states.", "rev-vdW-DF2": "Converged in the same way in the same cell, with a cutoff of 510 eV. r²SCAN+rVV10's points didn't give its barriers, so it had a search of its own, from those paths.", "PBEsol": "Converged in the same way in the same cell, with a cutoff of 510 eV. r²SCAN+rVV10's points didn't give its barriers, so it had a search of its own, from those paths.", "HSE06+D3(BJ)": "Single points on r²SCAN+rVV10's structures, at 510 eV, with the search for lower electronic states. D3 has its published weights, under which its coefficients can jump along a path, so the barriers are HSE06's without it. Only each route's highest saddle was repeated.", "search": "The learned potential PET-MAD-S v1.6.0, corrected to this case's 52 r²SCAN+rVV10 points, proposed the structures. From 19 unlike places it found 2 sites and traced 5 paths between sites. Exchange with the surface's atoms isn't covered. Every energy here is DFT's, but which sites a saddle joins, and the stability of each point in other directions, rest on that corrected potential. Routes that stop at a minimum beneath the surface weren't sought.", "left_out": "The energies have no zero-point or thermal part, and no spin–orbit coupling. The cell is neutral, and the surface has no defects but those named."}, "known_errors": ["Against 87 measured barriers on flat faces, mostly of metals, r²SCAN+rVV10's median error is 26% (0.08 eV), more often too high than too low, which misses our mark of 20%. Between cases that share an adatom or a substrate and differ by over 0.1 eV, it has the right order in 169 of 186 pairs, with a mean error of 47% of the mean difference. The measurements have errors too, and those of different laboratories sometimes differ severalfold. Only 9 of them aren't on metals (Ge(001), Si(001), TiO2(110), graphene), and there the median error is 31% (0.09 eV), or 26% in PBEsol.", "Against 26 measured adsorption energies of metal atoms, nearly all on metals, r²SCAN+rVV10's median error is 26% (0.53 eV; always guessing the measured median gives 15%), and it binds too strongly in 21. That misses our mark of 10%.", "A harder search from other starts, begun on another potential, was made for 19 random cases of this sort (4 slower ones, on the less symmetric faces above all, had not ended, and may do worse). It changed 1 of 18 barriers by over 0.03 eV (+0.12 eV), and 3 more had a value in only one of the searches. Rearranged structures are only met by chance, and it met one over 0.1 eV below the usual search's lowest in 4 of those cases. In one its lowest site was 0.1 eV (3%) lower.", "Thicker or wider slabs of this sort weren't tried with an adatom."], "meanings": "An adsorption energy is from the clean slab and the free atom, and is negative where the atom binds. A barrier for hopping is the highest saddle on the lowest route that was found from the adatom's lowest site to a copy of it, less that site's energy. A structure counts as rearranged, and not as a site, if an atom of the slab has left its place, or if the adatom lies over 2 Å below where it would touch the slab from above (by covalent radii).", "doubts": ["Some of these results are doubtful; see the notes after them."], "energies_eV": {"barrier for hopping, in the easiest direction": {"r²SCAN+rVV10": 0.191, "rev-vdW-DF2": 0.255, "PBEsol": 0.165, "HSE06": 0.172}, "barrier for hopping, in any other direction": {"r²SCAN+rVV10": 0.241, "rev-vdW-DF2": 0.344, "PBEsol": 0.24, "HSE06": 0.248}, "adsorption energy": {"r²SCAN+rVV10": -2.516, "rev-vdW-DF2": -2.444, "PBEsol": -2.581, "HSE06+D3(BJ)": -2.41}}, "agreement_between_methods": ["The barrier for hopping spans 0.090 eV among these 4 methods, or 46% of their mean size.", "The adsorption energy spans 0.171 eV among these 4 methods, or 7% of their mean size.", "They agree on the sign of each energy that more than one of them gives."], "rates_per_second": {"about": "At 25, 100, 250 and 400 °C, for crossing one copy of that saddle from the site that its barrier counts from, by transition-state theory with no tunnelling or recrossing. Every method takes r²SCAN+rVV10's prefactors, which treat the adatom alone, on a held slab, as a quantum harmonic oscillator. The prefactors haven't been checked against measurements, and an error of 0.1 eV in a barrier changes a rate 49-fold at 25 °C and 5.6-fold at 400 °C.", "hopping, in the easiest direction": {"prefactor": "2.4e12, 2.4e12, 2.4e12, 2.4e12 (assumed to be that for hopping in any other direction, so these rates may be tenfold off or more)", "note": "The barrier is under 3 kT from 400 °C in PBEsol and HSE06. The motion is then no longer by separate hops, and the rate is only a scale.", "r²SCAN+rVV10": "1.4e9, 6.4e9, 3.5e10, 8.9e10", "rev-vdW-DF2": "1.2e8, 8.7e8, 8.4e9, 3.0e10", "PBEsol": "3.9e9, 1.4e10, 6.2e10, 1.4e11", "HSE06": "3.0e9, 1.1e10, 5.3e10, 1.2e11", "fastest_over_slowest": "33, 16, 7.4, 4.7"}, "hopping, in any other direction": {"prefactor": "2.4e12, 2.4e12, 2.4e12, 2.4e12 (from vibrations of 0.9, 2.3 and 2.7 THz at the site, and 1.1 and 2.1 THz across the saddle)", "r²SCAN+rVV10": "2.0e8, 1.3e9, 1.1e10, 3.8e10", "rev-vdW-DF2": "3.7e6, 5.5e7, 1.2e9, 6.4e9", "PBEsol": "2.1e8, 1.4e9, 1.2e10, 3.8e10", "HSE06": "1.6e8, 1.1e9, 9.8e9, 3.3e10", "fastest_over_slowest": "57, 25, 10, 6"}}, "routes_in_r²SCAN+rVV10": {"barrier for hopping, in the easiest direction": "The route runs along the dimer rows. On the corrected potential the route has 4 moves, of 3.9, 3.7, 3.9 and 3.7 Å, and advances by (-5.7, -5.6) Å.", "barrier for hopping, in any other direction": "The route runs across the dimer rows. On the corrected potential the route has 3 moves, of 3.2, 2.6 and 3.9 Å, and advances by (-5.7, 5.7) Å."}, "sites_and_saddles_in_r²SCAN+rVV10": {"lowest site": {"nearest_neighbours_A": "1 Ge at 2.81, 1 Ge at 2.83, 1 Ge at 3.17", "height_over_the_clean_slab's_outermost_atom_A": 1.34, "most_displaced_atom_of_the_slab": "Ge, by 0.41 Å", "adatom's_Bader_charge_e": 0.43, "adatom's_Hirshfeld_moment_muB": 0.0, "atoms_around_the_adatom_A": "In 0.00 0.00 0.00; Ge 1.97 1.00 -1.73; Ge -0.72 -1.88 -1.98; Ge 0.15 0.07 -3.17; Ge 1.04 -3.64 -1.28; Ge 3.68 -0.68 -2.28"}, "saddle of the hop in the easiest direction": {"energy_over_the_lowest_site_eV": 0.191, "nearest_neighbours_A": "1 Ge at 2.93, 1 Ge at 2.94, 1 Ge at 3.00, 1 Ge at 3.07", "height_over_the_clean_slab's_outermost_atom_A": 1.45, "most_displaced_atom_of_the_slab": "Ge, by 0.27 Å", "adatom's_Bader_charge_e": 0.47, "adatom's_Hirshfeld_moment_muB": 0.14, "cell's_moment_muB": 1.0, "highest_filled_and_lowest_empty_level_at_the_sampled_k_points_from_the_vacuum_eV": {"r²SCAN+rVV10": [-4.67, -4.24], "HSE06+D3(BJ)": [-4.64, -4.02]}, "adatom's_rough_share_of_the_motion_along_the_path": 0.43, "atoms_around_the_adatom_A": "In 0.00 0.00 0.00; Ge -0.38 -2.46 -1.55; Ge 0.44 2.46 -1.56; Ge -2.13 -0.55 -2.05; Ge 2.18 0.57 -2.09; Ge -1.23 1.46 -3.14; Ge 1.30 -1.47 -3.13"}, "saddle of the hop in another direction": {"energy_over_the_lowest_site_eV": 0.241, "nearest_neighbours_A": "1 Ge at 2.93, 1 Ge at 3.09, 1 Ge at 3.34", "height_over_the_clean_slab's_outermost_atom_A": 0.65, "most_displaced_atom_of_the_slab": "Ge, by 0.14 Å", "adatom's_Bader_charge_e": 0.51, "adatom's_Hirshfeld_moment_muB": 0.0, "adatom's_rough_share_of_the_motion_along_the_path": 0.93, "atoms_around_the_adatom_A": "In 0.00 0.00 0.00; Ge 2.70 -0.81 -0.78; Ge 0.93 -1.78 -2.35; Ge -2.18 1.04 -2.31; Ge -1.28 3.15 -1.49; Ge -0.63 -0.35 -3.66; Ge -3.85 0.09 -0.67; Ge 0.06 -3.89 -1.50"}, "other site 1": {"energy_over_the_lowest_site_eV": 0.12, "nearest_neighbours_A": "1 Ge at 2.77, 1 Ge at 2.98", "height_over_the_clean_slab's_outermost_atom_A": 0.64, "most_displaced_atom_of_the_slab": "Ge, by 0.38 Å", "adatom's_Bader_charge_e": 0.5, "adatom's_Hirshfeld_moment_muB": 0.13, "cell's_moment_muB": 1.0, "highest_filled_and_lowest_empty_level_at_the_sampled_k_points_from_the_vacuum_eV": {"r²SCAN+rVV10": [-4.5, -4.2]}, "atoms_around_the_adatom_A": "In 0.00 0.00 0.00; Ge 1.76 -1.81 -1.14; Ge -2.06 2.02 -0.73; Ge 2.74 0.17 -2.29; Ge -0.21 -2.78 -2.29; Ge -0.34 3.00 -2.29; Ge -3.04 0.30 -2.28; Ge 1.21 1.59 -3.61; Ge -1.63 -1.26 -3.61"}}, "in_the_other_searches": {"rev-vdW-DF2": {"lowest site": {"nearest_neighbours_A": "1 Ge at 2.80, 1 Ge at 2.81", "size_of_the_adatom's_moment_muB": 0.0}, "saddle of the easiest hop": {"nearest_neighbours_A": "1 Ge at 3.13, 1 Ge at 3.20, 1 Ge at 3.21, 1 Ge at 3.46, 1 Ge at 3.75", "size_of_the_adatom's_moment_muB": 0.0}}, "PBEsol": {"lowest site": {"nearest_neighbours_A": "1 Ge at 2.79, 1 Ge at 2.84, 1 Ge at 3.17", "size_of_the_adatom's_moment_muB": 0.0}, "saddle of the easiest hop": {"nearest_neighbours_A": "1 Ge at 3.01, 2 Ge at 3.21, 1 Ge at 3.26, 1 Ge at 3.45, 1 Ge at 3.55", "size_of_the_adatom's_moment_muB": 0.0}}}, "clean_surface": {"band_edges_on_a_Γ_centred_2x2_mesh_from_the_vacuum_eV": {"r²SCAN+rVV10": [-4.95, -4.65], "HSE06+D3(BJ)": [-5.05, -4.41]}, "the_same_at_the_k_points_of_the_adatom's_runs,_which_can_miss_the_edges": {"r²SCAN+rVV10": [-5.0, -4.58], "HSE06+D3(BJ)": [-5.1, -4.34]}}, "free_atom": {"moment_muB": {"r²SCAN+rVV10": 1.0, "rev-vdW-DF2": 1.0, "PBEsol": 1.0, "HSE06+D3(BJ)": 1.0}}, "notes_on_the_results": {"doubts": ["The search in rev-vdW-DF2 and PBEsol ended with a site or path that DFT hadn't converged and that might change a barrier.", "In rev-vdW-DF2 the routes are those of an earlier round of the search. The last round's corrected potential lost one of them, or put its site or top at a point that DFT hadn't converged, within 0.1 eV.", "In r²SCAN+rVV10 the lowest site and saddle of the hop in another direction have partly filled or nearly touching levels, so the energy and moment there may depend on the cell and the k-mesh, and no polaron was sought.", "In HSE06+D3(BJ) the lowest site and saddle of the hop in another direction have partly filled or nearly touching levels, so the energy and moment there may depend on the cell and the k-mesh, and no polaron was sought."]}, "run_times": ["r²SCAN+rVV10 relaxation of a clean slab (72 atoms): 146 s on 16 vCPUs (AMD EPYC).", "search for sites and paths on the learned potential PET-MAD-S v1.6.0 (73 atoms): 267 s on 8 vCPUs (AMD EPYC).", "r²SCAN+rVV10 single points that steer the search in the DFT code, 10 runs (73 atoms): 12 to 22 s each on one H100.", "search for sites and paths on the learned potential PET-MAD-S v1.6.0, corrected to the DFT points so far, 11 runs (73 atoms): 188 to 3,195 s each on 8 vCPUs (AMD EPYC, Intel Xeon).", "r²SCAN+rVV10 points that settle a minimum, and its search for lower states, in the DFT code, 3 runs (73 atoms): 27 to 36 s each on one H100.", "r²SCAN+rVV10 points that settle a saddle, and its search for lower states, in the DFT code, 5 runs (73 atoms): 33 to 92 s each on one H100.", "r²SCAN+rVV10 single point of a clean slab, with the search for lower states, in the DFT code (72 atoms): 133 s on 16 vCPUs (AMD EPYC).", "r²SCAN+rVV10 states of a free atom in the DFT code (1 atoms): 201 s on 8 vCPUs (AMD EPYC).", "r²SCAN+rVV10 single point of a clean slab, for its band edges, in the DFT code (72 atoms): 8 s on one H100.", "r²SCAN+rVV10 single points for the adatom's vibrations in the DFT code, 2 runs (73 atoms): 16 s each on one H100.", "rev-vdW-DF2 relaxation of a clean slab, 2 runs (72 atoms): 37 to 147 s each on 16 vCPUs (AMD EPYC).", "rev-vdW-DF2 single point of a clean slab, with the search for lower states, in the DFT code (72 atoms): 95 s on 16 vCPUs (AMD EPYC).", "rev-vdW-DF2 states of a free atom in the DFT code (1 atoms): 142 s on 8 vCPUs (AMD EPYC).", "rev-vdW-DF2 points that settle a minimum, and its search for lower states, in the DFT code, 5 runs (73 atoms): 27 to 56 s each on one H100.", "rev-vdW-DF2 points that settle a saddle, and its search for lower states, in the DFT code, 9 runs (73 atoms): 33 to 59 s each on one H100.", "rev-vdW-DF2 single points that steer the search in the DFT code, 10 runs (73 atoms): 11 to 18 s each on one H100.", "PBEsol relaxation of a clean slab, 2 runs (72 atoms): 24 to 127 s each on 16 vCPUs (AMD EPYC).", "PBEsol single point of a clean slab, with the search for lower states, in the DFT code (72 atoms): 81 s on 16 vCPUs (AMD EPYC).", "PBEsol states of a free atom in the DFT code (1 atoms): 118 s on 8 vCPUs (AMD EPYC).", "PBEsol points that settle a minimum, and its search for lower states, in the DFT code, 4 runs (73 atoms): 29 to 52 s each on one H100.", "PBEsol points that settle a saddle, and its search for lower states, in the DFT code, 32 runs (73 atoms): 28 to 152 s each on one H100.", "PBEsol single points that steer the search in the DFT code, 118 runs (73 atoms): 9 to 27 s each on one H100.", "search for sites and paths on the learned potential PET-MAD-S v1.6.0, corrected to the DFT points so far, 12 runs (73 atoms): 1,317 to 4,578 s each on 16 vCPUs (AMD EPYC, Intel Xeon).", "HSE06+D3(BJ) single point of a clean slab, with the search for lower states, in the DFT code (72 atoms): 41 s on one H200.", "HSE06+D3(BJ) states of a free atom in the DFT code (1 atoms): 234 s on 8 vCPUs (AMD EPYC).", "HSE06+D3(BJ) single point of a clean slab, for its band edges, in the DFT code (72 atoms): 12 s on one H200.", "HSE06+D3(BJ) single points, with the search for lower states, in the DFT code (73 atoms): 116 s on one H100."]}